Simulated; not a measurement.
{"formula": "ScZr2Fe3", "space_group": "P4/mmm", "property": "relaxed structure and formation energy", "method": {"name": "r²SCAN", "program": "dft", "known_error": "On magnetic metals in our tests, it missed measured formation enthalpies by 0.08 eV per atom and volumes by 2% on average. Its competing phases and elements may have used any of our builds. Put on one zero, their energies agreed within 0.13 meV per atom in nine of ten, but about one magnetic run in fifty ended in another state."}, "notes": ["The hull is built from a list of measured and predicted phases of these elements, in the same method. Most of those were relaxed by a learned potential and then loosely by DFT, which in a few left the potential's cell as it was.", "In our tests the cohesive energies of 22 transition metals missed by 0.4 eV per atom on average, and a compound carries its elements' errors in proportion.", "The states at the Fermi level are averaged over about 0.1 eV.", "A label such as Fe1 counts that element's sites, in the structure's order.", "The formation energy is relative to hcp Sc (ferromagnetic in r²SCAN, unlike the real metal; the moments lower that metal by about 40 meV per Sc atom), ω-Zr (lower in r²SCAN than its usual form) and ferromagnetic bcc Fe.", "Our list of phases has no other structure of this formula, so none was compared.", "r²SCAN puts the magnetic metals Cr, Fe and Co too low in energy beside many of their compounds, so one that has been made can seem unstable, most of all where that element is among its competing phases. In our tests, the formation energies of CoSb, Co₂P, Zr₂Co, HfCo₂, FeGe, FeSi and Cr₃Si lay about 0.1 to 0.2 eV per atom above measured ones, but those of Pt's alloys with Cr or Fe (CrPt₃, FePt, FePt₃ and Fe₃Pt) lay about as far below.", "r²SCAN can give a metal moments that are too large, or that the real one lacks, and can choose the wrong order."], "values": {"formation_energy_eV_per_atom": 0.024, "energy_above_hull_meV_per_atom": 187, "cohesive_energy_eV_per_atom": 4.88, "band_gap_eV": 0.0, "states_at_fermi_level_per_eV_per_atom": 1.04, "unenhanced_sommerfeld_coefficient_mJ_per_K2_per_mol_of_atoms": 2.46, "density_g_per_cm3": 6.68, "volume_Å3_per_atom": 16.35, "magnetic_order": "antiferromagnetic", "kind_of_order_is_decided_in_this_method": true, "net_moment_μB_per_formula_unit": 0.0, "dimensions_of_bonding": 3, "is_polar": false, "nearest_neighbours_Å": {"Zr–Fe": 2.74, "Sc–Fe": 2.81}, "neighbours": {"Sc": "8 Fe at 2.81 Å, 2 Zr at 3.19 Å and 4 Sc at 3.20 Å", "Zr": "8 Fe (4 at 2.74 and 4 at 2.77 Å), 5 Zr (1 at 3.18 and 4 at 3.20 Å) and 1 Sc at 3.19 Å", "Fe1": "8 Zr at 2.77 Å and 6 Fe (2 at 3.12 and 4 at 3.20 Å)", "Fe2": "4 Zr at 2.74 Å, 4 Sc at 2.81 Å and 5 Fe (1 at 3.12 and 4 at 3.20 Å)"}, "lowest_mixture_of_other_formulas": [{"formula": "ScZrFe4", "space_group": "F-43m", "share_of_atoms": 0.75, "formation_energy_eV_per_atom": -0.211, "structure_is_from": "the Materials Project"}, {"formula": "ScZr8", "space_group": "P6/mmm", "share_of_atoms": 0.234, "formation_energy_eV_per_atom": -0.02, "structure_is_by_analogy": true}, {"formula": "Sc", "share_of_atoms": 0.016}], "energy_above_that_mixture_meV_per_atom": 187}, "structure": {"cell": {"a": 3.204, "c": 9.555}, "sites": [["Sc", "1a", 0, 0, 0], ["Zr", "2g", 0, 0, 0.3337], ["Fe", "1d", 0.5, 0.5, 0.5], ["Fe", "2h", 0.5, 0.5, 0.1733]], "relaxed_in": "r²SCAN", "before_relaxation": {"source": "a guess, made by putting other elements into a known structure and scaling its cell", "space_group": "P4/mmm", "cell": {"a": 3.116, "c": 9.685}, "sites": [["Sc", "1a", 0, 0, 0], ["Zr", "2g", 0, 0, 0.3381], ["Fe", "1d", 0.5, 0.5, 0.5], ["Fe", "2h", 0.5, 0.5, 0.1931]]}}, "notes_on_the_results": {"notes": ["DFT reaches this structure both by itself and after a learned potential has taken the relaxation's first steps. No distortion of lower symmetry was looked for, except any that an order of spins or orbitals brings, so the crystal may be unstable against one."]}, "run_times": {"relaxation_and_ground_state": ["The learned potential PET-OMat, first guess at the structure, which DFT may not use (6 atoms): 9 s on 4 vCPUs (AMD EPYC).", "r²SCAN single point, 8 runs (spin-polarised): from 12 s (6 atoms, 100 k-points) to 40 s (12 atoms, 192 k-points, light settings) on 4 vCPUs (AMD EPYC), summing to 3.8 min.", "r²SCAN relaxation, 6 runs (spin-polarised): from 17 s (6 atoms, 392 k-points, 12 steps) to 2.6 min (12 atoms, 512 k-points, 18 steps) on 16 vCPUs (AMD EPYC), summing to 4.9 min.", "r²SCAN relaxation, 2 runs (6 atoms, 7 steps): 18 s (384 k-points) and 24 s (144 k-points, spin-polarised) on 4 vCPUs (AMD EPYC).", "r²SCAN single point, 16 runs: from 10 s (6 atoms, 432 k-points, light settings) to 38 s (12 atoms, 243 k-points, spin-polarised, light settings) on 4 vCPUs (AMD EPYC), summing to 6.4 min.", "r²SCAN single point, 7 runs (spin-polarised): from 12 s (12 atoms, 216 k-points, light settings) to 24 s (24 atoms, 128 k-points, light settings) on 16 vCPUs (AMD EPYC), summing to 2.2 min.", "r²SCAN single point with band energies (12 atoms, 512 k-points, bands at 145 k-points, spin-polarised): 28 s on 16 vCPUs (AMD EPYC).", "Together these used 2.8 vCPU-hours."]}}